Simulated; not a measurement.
{"formula": "BaTiNiP2", "space_group": "I-4m2", "property": "Bader charges", "method": {"name": "r²SCAN, with Bader's analysis of the density", "program": "our DFT code", "known_error": "In our tests on over 100 crystals, our DFT code's and VASP's mean charges of an element differed by 0.01 e in the median, and by about 0.3 e at most, in perchlorates, where our DFT code's match a calculation with all the electrons."}, "notes": ["A Bader charge is not an oxidation state: in a salt it's usually smaller, and in an alloy it also counts how the atoms share the space.", "Our own script averages the atoms' charges, and gives any maximum of the density on a bond between two like atoms of a non-metal or metalloid to those atoms."], "caution": "The crystal's structure or ground state is in some doubt; see the notes after the results.", "structure": {"cell": {"a": 3.934, "c": 13.05}, "sites": [["Ba", "2a", 0, 0, 0], ["Ti", "2c", 0, 0.5, 0.25], ["Ni", "2d", 0, 0.5, 0.75], ["P", "4e", 0, 0, 0.3516]], "relaxed_in": "r²SCAN", "starting_structure": "a calculated one from the Alexandria database"}, "values": {"mean_charges_e": {"Ba": 1.35, "Ti": 1.5, "Ni": -0.07, "P": -1.39}, "mean_basin_volumes_Å3": {"Ba": 25.9, "Ti": 10.2, "Ni": 14.4, "P": 25.2}}, "ground_state": {"method": "r²SCAN", "program": "our DFT code", "energy_above_hull_meV_per_atom": 8, "magnetic_order": "none"}, "notes_on_the_results": {"notes": ["The remaining notes are on the crystal's structure and ground state.", "In r²SCAN, a gap as narrow as this crystal's is often half the real one, or less."]}, "run_times": {"this_property": ["Our DFT code, r²SCAN single point with Bader charges (5 atoms, 972 k-points): 29 s on 4 vCPUs (Intel Xeon)."]}}